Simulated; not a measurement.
{"formula": "Na3Co(CO3)2Cl", "space_group": "Fd-3", "property": "electric field gradients and quadrupole couplings", "method": {"name": "r²SCAN+U (U = 2.3 eV on Co)", "program": "dft", "known_error": "In our tests on 74 crystals, none a known magnet or with a U, 83 quadrupole couplings lay typically 10% from the measured ones, but small ones can be far off, and in four salts with nearly degenerate d orbitals Fe's Mössbauer splittings were mostly 1.6 to 3 times too large."}, "notes": ["The gradients are for atoms at rest. Vzz is the tensor's principal value of largest size. A coupling is the size of eQVzz/h, for the isotope's tabulated quadrupole moment Q (Stone, IAEA, INDC(NDS)-0833, 2021).", "The gradients are those of the magnetic state, whose order, uneven filling of the orbitals or slight distortion can give a site a gradient or an asymmetry that the structure's symmetry forbids. Where it makes a site's atoms differ, the largest is given. An NQR line leaves out the hyperfine field of that order, which would split it.", "The remaining notes are on the crystal's structure and ground state.", "In our tests on oxides, the gap in r²SCAN with a U missed measured ones by 0.5 eV on average, and was about as often too wide as too narrow.", "r²SCAN+U can choose the wrong magnetic order, or give one to a crystal that really has none."], "caution": "Some of these results are doubtful; see the notes after them.", "structure": {"origin_choice": 2, "cell": {"a": 13.982}, "sites": [["Na", "48f", 0.4011, 0.125, 0.125], ["Co", "16c", 0, 0, 0], ["C", "32e", 0.2177, 0.2177, 0.2177], ["O", "96g", 0.0172, 0.1025, 0.2753], ["Cl", "16d", 0.5, 0.5, 0.5]], "relaxed_in": "r²SCAN+U (U = 2.3 eV on Co)", "starting_structure": "a measured one from the Crystallography Open Database"}, "values": {"sites": {"Na": {"Vzz_1e21_V_per_m2": -0.39, "asymmetry": 0.21, "isotope": "23Na", "quadrupole_coupling_size_MHz": 0.983, "highest_NQR_line_MHz": 0.495}, "Co": {"Vzz_1e21_V_per_m2": 9.35, "asymmetry": 0.0, "isotope": "59Co", "quadrupole_coupling_size_MHz": 95.0, "highest_NQR_line_MHz": 20.4}, "C": {"Vzz_1e21_V_per_m2": 3.05, "asymmetry": 0.0}, "O": {"Vzz_1e21_V_per_m2": -13.0, "asymmetry": 0.96, "isotope": "17O", "quadrupole_coupling_size_MHz": 8.04, "highest_NQR_line_MHz": 2.14}, "Cl": {"Vzz_1e21_V_per_m2": 1.38, "asymmetry": 0.0, "Vzz_axis": "along ⟨111⟩", "isotope": "35Cl", "quadrupole_coupling_size_MHz": 2.73, "highest_NQR_line_MHz": 1.37}}}, "ground_state": {"method": "r²SCAN+U", "program": "dft", "energy_above_hull_meV_per_atom": 0, "magnetic_order": "ferromagnetic", "kind_of_order_is_decided_in_this_method": false}, "notes_on_the_results": {"notes": ["Among the atoms of Cl, Vzz lies along 4 different directions.", "By Löwdin's projections, Cl's p orbital along the axis of Vzz holds 1.93 electrons, and the two across it 1.92 each on average. These counts move charge from anions to cations, so they compare only between sites with like neighbours, and to about 0.03 electron. In our tests an imbalance of under 0.2 electron followed the gradient poorly.", "Where the asymmetry is near 1, Vzz's sign and axis say little.", "The remaining notes are on the crystal's structure and ground state.", "The magnetic order is undecided, since the lowest states are too close to rank with confidence.", "The electrons with a U may settle in several states, and this is the lowest that a search found in this cell."]}, "run_times": {"this_property": ["r²SCAN+U single point with electric field gradients (52 atoms, 4×4×4 k-mesh, spin-polarised): 44 s on 16 vCPUs (AMD EPYC).", "r²SCAN+U single point (52 atoms, 4×4×4 k-mesh, spin-polarised): 57 s on 16 vCPUs (AMD EPYC).", "Together these used 27 vCPU-minutes."]}}